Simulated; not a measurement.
{"formula": "NpP2O7", "space_group": "Pa-3", "property": "vacancy", "of": {"defect": "P vacancy", "charge": 0}, "method": {"name": "r²SCAN supercell, relaxed in a fixed cell", "program": "dft", "known_error": "In 25 pure metals the vacancy's energy was 0.3 eV from the measured one on average and up to 1.1 eV off, and five vacancies other than O's in compounds with a gap were 0.2 to 1.1 eV too low; no alloy or metallic compound was checked, and of magnetic compounds only two oxides, whose O vacancies were 0.3 and 0.9 eV too high."}, "notes": ["Only the neutral defect was calculated, though in a crystal with a gap a charged one may cost less.", "The values leave out spin–orbit coupling.", "The remaining notes are on the crystal's structure and ground state.", "A partly filled 5f shell has several states in r²SCAN, and a calculation can end in one that is up to 0.1 eV per atom above the lowest, with another gap and another ranking of the magnetic orders.", "The ground state's moments on neptunium are the spins alone, without the orbital moments that spin–orbit coupling brings. The real moments on neptunium, and their order, may be quite different, or they may vanish.", "r²SCAN puts the filled 5f levels of neptunium too high and the empty ones too low, so the real gap may be much wider than r²SCAN's, as it was by 1.5 to 2 eV in our tests of three dioxides.", "With spin–orbit coupling a gap in r²SCAN is usually too narrow, so it needn't be nearer the real one than the gap without.", "r²SCAN can choose the wrong magnetic order, or give one to a crystal that really has none."], "caution": "The crystal's structure or ground state is in some doubt; see the notes after the results.", "values": {"formation_energy_with_its_atom_put_in_its_element_eV": null, "element_as": null, "change_of_net_moment_muB": null}, "structure": {"cell": {"a": 8.819}, "sites": [["Np", "4a", 0, 0, 0], ["P", "8c", 0.3969, 0.3969, 0.3969], ["O", "4b", 0.5, 0.5, 0.5], ["O", "24d", 0.0552, 0.7345, 0.4255]], "relaxed_in": "r²SCAN", "starting_structure": "a guess, made by putting other elements into another crystal's structure, and relaxing or resizing it with learned potentials"}, "ground_state": {"method": "r²SCAN", "program": "dft", "energy_above_hull_meV_per_atom": 20, "magnetic_order": "ferromagnetic", "kind_of_order_is_decided_in_this_method": false}, "notes_on_the_results": {"notes": ["Its energy isn't settled. The crystal itself has a lower form, into which the defect lets it relax. With the atom put back, the supercell of 80 atoms relaxes to 5 meV per atom under the crystal, or 0.37 eV in all. There O has moved furthest, by 0.39 Å, and to within 0.1 Å the space group is R-3. In a supercell of 80 atoms that repeats every 12.5 Å, the calculation gave 9.56 eV for the vacancy, against black P (space group Cmce; measured enthalpies usually start from red P or else from white P, which lies higher). That is after 0.43 eV was taken off, by an estimate, for electrons or holes that crowd the bands. The vacancy is set against the supercell relaxed without it, which lies 0.37 eV under the undistorted crystal. The cell's net moment changed by −5.00 μB. A lone vacancy's energy in this crystal may be very different, so nothing here counts as a value. A learned potential (PET-OMat) finds the crystal itself ready to distort, as DFT does, so DFT started from the undistorted crystal. There was no general search for other minima, and one may be lower. Five further starting structures for DFT had a new bond or two between the vacancy's anions, or one anion moved into the empty site. Those that finished gave no clearly lower form.", "The remaining notes are on the crystal's structure and ground state.", "The crystal lies 20 meV per atom above another structure of this formula, one built by analogy with a form of HfP₂O₇, in space group P2_1/c.", "The magnetic order is undecided, since the lowest states are too close to rank with confidence.", "The gap depends on the order: in r²SCAN and on the same k-points, another state, with opposed spins and no net moment, has a gap that is 0.11 eV wider.", "The ground state's band edges weren't searched for again with spin–orbit coupling, so its gap with that may be too wide."]}, "run_times": {"this_property": ["The learned potential PET-OMat, relaxations of a supercell with a vacancy (79 atoms, 1 defect position): 3.7 min on 16 vCPUs (AMD EPYC).", "r²SCAN relaxation in a fixed cell (79 atoms, 2×2×2 k-mesh, spin-polarised, 25 steps): 31 min on 16 vCPUs (AMD EPYC).", "r²SCAN relaxation in a fixed cell, 3 runs (2×2×2 k-mesh, spin-polarised): from 42 min (80 atoms, 5 steps) to 4.4 h (79 atoms, 28 steps) on 32 vCPUs (Intel Xeon), summing to 7.4 h.", "r²SCAN single point, 4 runs (spin-polarised): from 72 s (40 atoms, 32 k-points) to 37 min (80 atoms, 16 k-points) on 16 vCPUs, summing to 74 min.", "r²SCAN single point (40 atoms, 16 k-points, spin-polarised): 3.9 min on 4 vCPUs (Intel Xeon).", "r²SCAN relaxation in a fixed cell, with its SCF unconverged, 7 runs (2×2×2 k-mesh, spin-polarised): from 6.8 min (80 atoms) to 32 min (79 atoms) on 16 vCPUs (Intel Xeon), summing to 2.3 h.", "r²SCAN relaxation in a fixed cell, unfinished, 3 runs (79 atoms, 2×2×2 k-mesh, spin-polarised): 5.0 h each on 32 vCPUs (Intel Xeon), summing to 15 h.", "r²SCAN relaxation in a fixed cell, unconverged (79 atoms, 2×2×2 k-mesh, spin-polarised, 60 steps): 4.2 h on 32 vCPUs (AMD EPYC).", "r²SCAN single point, with its SCF unconverged (79 atoms, 16 k-points, spin-polarised): 18 min on 16 vCPUs (Intel Xeon).", "Together these used 922 vCPU-hours.", "Its runs, timed or not, include those on the perfect crystal, but not any shared ones behind its element's energy."]}}